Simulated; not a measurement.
{"property": "core-level binding energies and their shifts (XPS)", "molecule": "O3", "molecule_name": "ozone", "structure_from": "One conformer of a single free molecule, which r²SCAN+rVV10 in our DFT code relaxed from the learned potential OrbMol's. Some such vapours are largely dimers, and some of these compounds may never have been made.", "series": ["Core levels of oxidants, as free molecules, changing the oxidant"], "definition": "A binding energy is the energy that takes one electron out of that atom's core shell, with the other electrons relaxed and the nuclei held, as in the main line of an X-ray photoelectron spectrum (XPS). It counts from the vacuum level. A shift is this line less the other, so that a positive one is a higher binding energy. Its initial-state part is the change in the depth of the shell's Kohn–Sham level without a hole, and its final-state part is the rest, which is negative where the hole is better screened. Satellites, multiplets and vibrations are left out.", "method": "Plane-wave PAW DFT in VASP 6.6.1, in r²SCAN, HSE06, RPBE and PBEsol, all on that one structure, with a cutoff of 450 eV, real-space projectors, Gaussian smearing of 0.05 eV and a cube 13 Å wide, with the Coulomb kernel cut off. The PAW file is O. Each energy is the difference of two self-consistent total energies, with and without the hole (ΔSCF). The hole is spherical and has no spin, and the rest of the core is frozen. The runs have no spin. The electron leaves the molecule. With a hole the bands' fillings are held, with few or no empty bands, so VASP's warnings of too few bands and of their order are expected. The energy is minimised until a step gains under 3 meV, or for at most 40 steps (twice, if those still gain over 30), in PBEsol from the ground state's orbitals, and then in each other functional from the last one's. That aims at the state which grows out of the ground state, though where the hole pulls an empty level down, electrons can drift into it. Charges are Bader's, from critic2, and count the hole's own. They're only a rough guide to a shift, since a hole makes its atom's basin swell, and the border between two atoms of one element moves easily.", "scale": "The calculation gives only differences, so each functional is made to match one measured line of each element, which no shift depends on: O 1s at 539.9 eV in H2O gas (as given by Ozaki et al., 2016).", "known_errors": "Our lab check was on free molecules. r²SCAN missed 90 measured shifts between two gases or two atoms of one by 0.14 eV on average, or 7% of their mean size (HSE06 by 0.16 eV, RPBE by 0.21 eV and PBEsol by 0.17 eV), and by 0.8 at most, and had the right sign in 86 of the 86 of 0.2 eV or more. That met our own marks. On the molecules by which we chose the PAW files, r²SCAN's shifts differed on average from those of all-electron PySCF, whose whole core relaxes, by 0.03 eV for O (2%; 8 molecules; 0.05 eV in the final-state part alone). A line also depends on its structure: bonds 0.02 Å shorter moved one molecule's Hf 4f by 0.22 eV.", "second_code": "PySCF repeated the shifts on the same structures, also with a spherical hole that has no spin, but always in the line's own shell, and with the whole core relaxed. Its r²SCAN has all electrons, scalar relativity (X2C), and Dyall's triple-zeta basis, with its core functions on the hole's atom. That missed 84 of our check's measured shifts by 0.14 eV on average, or 7%, where VASP's r²SCAN missed them by 0.13. Its CCSD(T) correlates the valence of a Hartree–Fock state, in which our own script holds the hole as a fixed potential. It has no relativity, and def2-TZVP, which is uncontracted on the hole's atom. That missed 59 of our check's measured shifts by 0.07 eV on average, or 3%, where VASP's r²SCAN missed them by 0.10.", "lines": [{"line": "O 1s", "atom": "O1", "which_is": "O bonded to O", "atoms_like_it_with_itself": 2, "bond_lengths_ang": {"O": [1.26]}, "binding_energy_eV": {"r²SCAN": 541.75, "HSE06": 541.75, "RPBE": 541.58, "PBEsol": 541.77}, "shifts": [{"from": "free H2O's O bonded to 2 H", "eV": {"r²SCAN": 1.85, "HSE06": 1.85, "RPBE": 1.68, "PBEsol": 1.87}, "initial-state_part_in_r²SCAN_eV": 3.17, "final-state_part_in_r²SCAN_eV": -1.32}], "that_shift_in_PySCF": {"doubt": "CCSD's T1 diagnostic is 0.041, so that value is less sure.", "eV": {"r²SCAN": 1.76, "CCSD(T)": 1.82}}, "in_r²SCAN": {"bader_charge_without_and_with_the_hole_e": [-0.1, 0.1]}}, {"line": "O 1s", "atom": "O2", "which_is": "O bonded to 2 O", "atoms_like_it_with_itself": 1, "bond_lengths_ang": {"O": [1.26, 1.26]}, "binding_energy_eV": {"r²SCAN": 547.3, "HSE06": 547.52, "RPBE": 547.03, "PBEsol": 547.25}, "shifts": [{"from": "free H2O's O bonded to 2 H", "eV": {"r²SCAN": 7.4, "HSE06": 7.62, "RPBE": 7.13, "PBEsol": 7.35}, "initial-state_part_in_r²SCAN_eV": 8.18, "final-state_part_in_r²SCAN_eV": -0.78}], "that_shift_in_PySCF": {"eV": {"r²SCAN": 7.33, "CCSD(T)": 6.59}}, "in_r²SCAN": {"bader_charge_without_and_with_the_hole_e": [0.2, 0.21]}}], "agreement_of_the_functionals": {"shifts_whose_sign_they_agree_on": 2, "shifts_whose_sign_they_disagree_on": 0, "their_mean_span": "0.34 eV, or 7% of the shifts' mean size"}, "structure": {"about": "In Å. The atoms with lines are numbered.", "atoms": ["O1 0.00 0.00 0.00", "O2 1.08 0.65 -0.05", "O 2.16 0.01 0.01"]}, "run_times": ["a molecule's ground state and core hole in PySCF, in r²SCAN, 2 runs (3 atoms): 31 to 38 s each on 16 vCPUs (AMD EPYC, Intel Xeon).", "a molecule's ground state and core hole in PySCF, in CCSD(T), 2 runs (3 atoms): 18 to 35 s each on 16 vCPUs (AMD EPYC, Intel Xeon)."]}